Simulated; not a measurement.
{"formula": "HgCdTeS", "space_group": "R3m", "property": "electronic permittivity and Born charges", "method": {"name": "HSE06 perturbation theory, with the ions held, on the structure from r²SCAN+rVV10", "program": "our DFT code", "known_error": "In our tests of HSE06 on 19 crystals without moments, the electronic permittivity was typically 2% from the measured one, and at worst 35% too low."}, "notes": ["HSE06, or a U, can also open a gap in a crystal that is really a metal, and an insulator's response then doesn't apply to it.", "The indices and the reflectance, at normal incidence, hold well below the gap and above the vibrations, and the polarisability is by Clausius and Mossotti's relation. A single permittivity is a mean over directions, and the single index and the reflectance follow from the mean electronic permittivity. The principal indices are listed lowest first, and the birefringence is their spread.", "Tensors have x along a and y in the plane of a and b, and a Born tensor is that of the atom at its site's listed position, with a row for each direction of the field.", "The structure's stability wasn't tested in HSE06."], "caution": "Some of these results are doubtful; see the notes after them.", "values": {"electronic_permittivity": 8.61, "refractive_index": 2.94, "principal_refractive_indices": [2.751, 3.023, 3.023], "birefringence": 0.272, "reflectance_below_the_gap": 0.242, "electronic_polarisability_Å3_per_formula_unit": 20.4, "electronic_permittivity_tensor": [[9.14, 0, 0], [0, 9.14, 0], [0, 0, 7.57]], "born_charges_e": [{"site": "Hg", "mean": 2.7, "tensor": [[2.8, 0, 0], [0, 2.8, 0], [0, 0, 2.52]]}, {"site": "Cd", "mean": 2.36, "tensor": [[2.28, 0, 0], [0, 2.28, 0], [0, 0, 2.51]]}, {"site": "Te", "mean": -2.37, "tensor": [[-2.47, 0, 0], [0, -2.47, 0], [0, 0, -2.19]]}, {"site": "S", "mean": -2.69, "tensor": [[-2.61, 0, 0], [0, -2.61, 0], [0, 0, -2.84]]}]}, "structure": {"cell": {"a": 4.377, "c": 21.51}, "sites": [["Hg", "3a", 0, 0, 0], ["Cd", "3a", 0, 0, 0.482], ["Te", "3a", 0, 0, 0.6137], ["S", "3a", 0, 0, 0.1185]], "relaxed_in": "r²SCAN+rVV10", "starting_structure": "a calculated one from the Alexandria database"}, "ground_state": {"method": "r²SCAN+rVV10", "program": "our DFT code", "energy_above_hull_meV_per_atom": 85, "magnetic_order": "none"}, "repeats": [{"of": "the electrons' response", "report": ["Electronic permittivity: no result. In HSE06 the least direct gap is only 0.31 eV, and under 1 eV VASP's response needs more k-points than we give it time for."]}], "notes_on_the_results": {"notes": ["The crystal has no gap in r²SCAN+rVV10, and a separate run found one of 0.31 eV in HSE06. Band gap in HSE06, with spin–orbit coupling: none, or under 0.05 eV, against 0.31 eV without it.", "Where the gap without exact exchange is narrow or closed, as it is here, HSE06's electronic permittivity can be far off.", "The remaining notes are on the crystal's structure and ground state.", "The ground state's bands, in r²SCAN+rVV10, touch or overlap only slightly, and that functional can close a real gap."]}, "run_times": {"this_property": ["Our DFT code, HSE06 single point (4 atoms, 64 k-points): 14 s on 16 vCPUs (AMD EPYC).", "Our DFT code, HSE06 DFPT permittivity and Born charges with their ground state (4 atoms, 64 k-points): 4.2 min on 16 vCPUs (AMD EPYC).", "Our DFT code, HSE06 DFPT permittivity and Born charges with their ground state (4 atoms, 256 k-points, 864-point non-uniform k-mesh for the field's response in a reduced basis, 3×3×3 k-mesh for the exact exchange in that response): 11 min on 32 vCPUs (AMD EPYC).", "Together these used 6.8 vCPU-hours."]}}